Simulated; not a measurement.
{"formula": "Sr4Ag", "space_group": "I4/m", "property": "Bader charges", "method": {"name": "r²SCAN, with Bader's analysis of the density", "program": "our DFT code", "known_error": "In our tests on over 100 crystals, our DFT code's and VASP's mean charges of an element differed by 0.01 e in the median, and by about 0.3 e at most, in perchlorates, where our DFT code's match a calculation with all the electrons."}, "notes": ["A Bader charge is not an oxidation state: in a salt it's usually smaller, and in an alloy it also counts how the atoms share the space.", "Our own script averages the atoms' charges, and gives any maximum of the density on a bond between two like atoms of a non-metal or metalloid to those atoms."], "caution": "Some of these results are doubtful; see the notes after them.", "values": {"mean_charges_e": null}, "structure": {"cell": {"a": 10.484, "c": 4.097}, "sites": [["Sr", "8h", 0.2459, 0.4351, 0], ["Ag", "2a", 0, 0, 0]], "relaxed_in": "r²SCAN", "starting_structure": "a calculated one from the Alexandria database"}, "ground_state": {"method": "r²SCAN", "program": "our DFT code", "energy_above_hull_meV_per_atom": 47, "magnetic_order": "ferromagnetic", "kind_of_order_is_decided_in_this_method": false}, "notes_on_the_results": {"notes": ["A run for this analysis departs from the ground state's: a moment differs by 0.16 μB. So one of the two isn't converged, or they are in different states. For that reason its figures, which follow, don't count as the crystal's values.", "Bader charges, in e, as each element's mean: Sr +0.56 and Ag −2.26.", "The atoms' regions have mean volumes, in Å³, of: Sr 41.6 and Ag 58.9.", "The remaining notes are on the crystal's structure and ground state.", "Another structure of this formula, one from Alexandria in space group Fdd2, lies 11 meV per atom below the crystal.", "The magnetic order is undecided, since no order with opposed spins was tried. DFT often gives a metal weak moments that the real one lacks, so this one's may not be real."]}, "run_times": {"this_property": ["Our DFT code, r²SCAN single point with Bader charges, 2 runs (5 atoms, 375 k-points, spin-polarised): 2.3 to 2.8 min each on 4 vCPUs (Intel Xeon)."]}}